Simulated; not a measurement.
{"formula": "Ag5SbS4", "space_group": "Cmc2_1", "property": "the gap and the moments in a hybrid functional", "method": {"name": "a hybrid functional, starting from the crystal as relaxed in r²SCAN", "program": "dft", "settings": {"hybrid": "r2SCAN0"}, "run_in": "r²SCAN0", "as_run": ["The DFT code calculated the crystal as relaxed in r²SCAN, with no atom moved, in r²SCAN0, which has 25% exact exchange at every range, with the rest of exchange and correlation from r²SCAN."], "in_general": "Bands and any moments are made self-consistent in the hybrid from the ground state's magnetic order, with atoms held and without spin–orbit coupling. The less a crystal screens, the more exact exchange it needs. In our tests against 125 nonmagnetic solids' measured gaps, HSE06 was mostly nearer where PBE0 gave under 5 eV, which averaged 0.5 too wide. PBE0 was nearer above. Beyond 6.5 eV both fell short. The DFT code gives the levels and the moments, and our own scripts find the band edges among them."}, "notes": ["The DFT code calculated the crystal as relaxed in r²SCAN, with no atom moved, in r²SCAN0, which has 25% exact exchange at every range, with the rest of exchange and correlation from r²SCAN."], "structure": {"cell": {"a": 7.79, "b": 12.387, "c": 8.811}, "sites": [["Ag", "4a", 0, 0.1426, 0], ["Ag", "8b", 0.1927, 0.0592, 0.3485], ["Ag", "8b", 0.1845, 0.3776, 0.161], ["Sb", "4a", 0, 0.3267, 0.5645], ["S", "4a", 0, 0.0254, 0.6522], ["S", "4a", 0, 0.4843, 0.9713], ["S", "8b", 0.2318, 0.2659, 0.3974]], "relaxed_in": "r²SCAN", "starting_structure": "a measured one from the Crystallography Open Database"}, "values": {"band_gap_by_r²SCAN0_in_eV": 2.51}, "notes_on_the_results": {"notes": ["Band gap (r²SCAN0): 2.51 eV, direct, at Γ. r²SCAN's own gap is 1.01 eV, and direct."]}, "run_times": {"this_calculation": ["r²SCAN0 single point with band energies (20 atoms, 45 k-points, bands at 5 k-points): 2.2 min on 16 vCPUs (AMD EPYC)."]}}